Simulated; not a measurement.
{"formula": "SrNbSbO6", "space_group": "P-31c", "property": "infrared spectrum", "method": {"name": "r²SCAN, from the harmonic vibrations at Γ and the Born charges", "program": "dft", "known_error": "In our tests of r²SCAN on 200 measured infrared and Raman lines of 41 crystals, half of the frequencies were within 1.6% and nine in ten within 7%, soft ones worst, but no intensity was compared with a measurement."}, "notes": ["By symmetry, the optical modes are 3A1g + 8Eg, seen in Raman spectra alone; 5A2u + 9Eu, seen in infrared spectra alone; and 4A1u + 5A2g, seen in neither.", "Only a few kinds of bond are examined in naming a mode's motion, so it may also stretch others.", "The lines are at their harmonic, transverse frequencies. Stability away from Γ wasn't calculated. Intensities are areas, averaged over directions and for a mole of the formula as it's written. A relative one has the largest as 100, and is null where symmetry forbids the line. Brackets give the direction of the field that is absorbed. Only the main shares of the kinetic energy are given.", "The values leave out spin–orbit coupling.", "The remaining notes are on the crystal's structure and ground state.", "In a wide-gap oxide of Ti, V, Nb, Ta, Mo or W, the gap in r²SCAN is typically 0 to 15% below the measured edge of absorption, by our tests."], "values": {"infrared_active_lines": 14, "strongest_line_cm-1": 444, "its_intensity_km_per_mol": 3014, "total_intensity_km_per_mol": 8222, "highest_polar_longitudinal_frequency_cm-1": 713, "lines": [{"frequency_cm-1": 65, "symmetry": "Eg", "relative_intensity": null, "raman_active": true, "kinetic_energy": "Sb 40%, O 30%, Nb 30%"}, {"frequency_cm-1": 87, "symmetry": "A2u (∥ c)", "relative_intensity": 3, "raman_active": false, "kinetic_energy": "Sb 45%, Nb 37%"}, {"frequency_cm-1": 95, "symmetry": "A2g", "relative_intensity": null, "raman_active": false, "kinetic_energy": "Nb 54%, O 30%, Sb 17%"}, {"frequency_cm-1": 99, "symmetry": "A2g", "relative_intensity": null, "raman_active": false, "kinetic_energy": "Sb 65%, Nb 30%"}, {"frequency_cm-1": 106, "symmetry": "Eu (⊥ c)", "relative_intensity": 0, "raman_active": false, "kinetic_energy": "Sr 99%"}, {"frequency_cm-1": 125, "symmetry": "Eu (⊥ c)", "relative_intensity": 6, "raman_active": false, "kinetic_energy": "Sr 78%"}, {"frequency_cm-1": 139, "symmetry": "A2u (∥ c)", "relative_intensity": 3, "raman_active": false, "kinetic_energy": "Sr 53%, O 25%, Nb 21%"}, {"frequency_cm-1": 177, "symmetry": "A1u", "relative_intensity": null, "raman_active": false, "kinetic_energy": "Sr 99%"}, {"frequency_cm-1": 178, "symmetry": "Eu (⊥ c)", "relative_intensity": 0, "raman_active": false, "kinetic_energy": "O 98%"}, {"frequency_cm-1": 200, "symmetry": "Eg", "relative_intensity": null, "raman_active": true, "kinetic_energy": "O 96%"}, {"frequency_cm-1": 240, "symmetry": "A2u (∥ c)", "relative_intensity": 0, "raman_active": false, "kinetic_energy": "O 76%"}, {"frequency_cm-1": 251, "symmetry": "A2g", "relative_intensity": null, "raman_active": false, "kinetic_energy": "O 92%"}, {"frequency_cm-1": 270, "symmetry": "A1u", "relative_intensity": null, "raman_active": false, "kinetic_energy": "O 100%"}, {"frequency_cm-1": 283, "symmetry": "Eu (⊥ c)", "relative_intensity": 68, "raman_active": false, "kinetic_energy": "O 66%, Nb 33%"}, {"frequency_cm-1": 289, "symmetry": "Eg", "relative_intensity": null, "raman_active": true, "kinetic_energy": "O 59%, Nb 40%"}, {"frequency_cm-1": 291, "symmetry": "A1g", "relative_intensity": null, "raman_active": true, "kinetic_energy": "O 100%"}, {"frequency_cm-1": 311, "symmetry": "Eu (⊥ c)", "relative_intensity": 8, "raman_active": false, "kinetic_energy": "Sb 48%, Nb 26%, O 25%"}, {"frequency_cm-1": 314, "symmetry": "Eg", "relative_intensity": null, "raman_active": true, "kinetic_energy": "Sb 47%, O 35%, Nb 18%"}, {"frequency_cm-1": 444, "symmetry": "Eu (⊥ c)", "relative_intensity": 100, "raman_active": false, "kinetic_energy": "O 94%", "motion": "stretches Nb–O"}, {"frequency_cm-1": 453, "symmetry": "Eg", "relative_intensity": null, "raman_active": true, "kinetic_energy": "O 96%", "motion": "stretches Nb–O"}, {"frequency_cm-1": 503, "symmetry": "Eu (⊥ c)", "relative_intensity": 2, "raman_active": false, "kinetic_energy": "O 98%", "motion": "stretches Sb–O"}, {"frequency_cm-1": 513, "symmetry": "Eg", "relative_intensity": null, "raman_active": true, "kinetic_energy": "O 98%"}, {"frequency_cm-1": 517, "symmetry": "Eu (⊥ c)", "relative_intensity": 42, "raman_active": false, "kinetic_energy": "O 94%", "motion": "stretches Nb–O"}, {"frequency_cm-1": 524, "symmetry": "Eg", "relative_intensity": null, "raman_active": true, "kinetic_energy": "O 93%", "motion": "stretches Nb–O and Sb–O"}, {"frequency_cm-1": 548, "symmetry": "A2u (∥ c)", "relative_intensity": 26, "raman_active": false, "kinetic_energy": "O 83%", "motion": "stretches Nb–O"}, {"frequency_cm-1": 553, "symmetry": "A2g", "relative_intensity": null, "raman_active": false, "kinetic_energy": "O 96%", "motion": "stretches Sb–O"}, {"frequency_cm-1": 562, "symmetry": "A2u (∥ c)", "relative_intensity": 11, "raman_active": false, "kinetic_energy": "O 86%", "motion": "stretches Sb–O"}, {"frequency_cm-1": 630, "symmetry": "Eu (⊥ c)", "relative_intensity": 1, "raman_active": false, "kinetic_energy": "O 93%", "motion": "stretches Sb–O"}, {"frequency_cm-1": 637, "symmetry": "Eg", "relative_intensity": null, "raman_active": true, "kinetic_energy": "O 93%", "motion": "stretches Sb–O"}, {"frequency_cm-1": 651, "symmetry": "A1g", "relative_intensity": null, "raman_active": true, "kinetic_energy": "O 100%", "motion": "stretches Sb–O"}, {"frequency_cm-1": 652, "symmetry": "A1u", "relative_intensity": null, "raman_active": false, "kinetic_energy": "O 99%", "motion": "stretches Sb–O"}, {"frequency_cm-1": 678, "symmetry": "A2g", "relative_intensity": null, "raman_active": false, "kinetic_energy": "O 77%", "motion": "stretches Nb–O"}, {"frequency_cm-1": 713, "symmetry": "A1g", "relative_intensity": null, "raman_active": true, "kinetic_energy": "O 100%", "motion": "stretches Nb–O"}, {"frequency_cm-1": 715, "symmetry": "A1u", "relative_intensity": null, "raman_active": false, "kinetic_energy": "O 100%", "motion": "stretches Nb–O"}]}, "structure": {"cell": {"a": 5.332, "c": 10.628}, "sites": [["Sr", "2b", 0, 0, 0], ["Nb", "2c", "1/3", "2/3", 0.25], ["Sb", "2d", "2/3", "1/3", 0.25], ["O", "12i", 0.0014, 0.3825, 0.6467]], "relaxed_in": "r²SCAN", "starting_structure": "a calculated one from the Alexandria database"}, "ground_state": {"method": "r²SCAN", "program": "dft", "energy_above_hull_meV_per_atom": 58, "magnetic_order": "none"}, "notes_on_the_results": {"notes": ["The Born charges, as means over directions and each element's atoms, are 2.72 for Sr, 5.81 for Nb, 4.51 for Sb and −2.17 for O. A line's dipole needn't follow from the mean Born charges, since their principal values run from 3.82 to 6.80 for Nb, from 2.39 to 5.56 for Sb and from −3.53 to −1.10 for O."]}, "run_times": {"this_property": ["r²SCAN DFPT Γ-point phonons, permittivity and Born charges with their ground state (18 atoms, 48 k-points, further k-points of its own for the field's response): 55 s on 16 vCPUs (Intel Xeon)."]}}